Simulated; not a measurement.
{"material": "amorphous Sc₀.₇Hf₀.₃O₁.₆₅ on Si", "family": "amorphous insulators on silicon, germanium and other cubic channels", "design": {"channel": "Si", "host": "Sc", "guest": "Hf", "share": 0.3, "nitrogen": 0}, "what": "one periodic stack of amorphous Sc₀.₇Hf₀.₃O₁.₆₅ and Si(001), with two interfaces", "formula": "Hf13Sc30O87Si88", "method": "A stack is periodic, with two abrupt interfaces on Si(001), and has no native oxide, interlayer, hydrogen or fixed charge. The insulator has just enough extra anions to take the electrons of the faces' cut bonds. The insulator was melted and quenched between the faces by the learned potential PET-MAD, with every mass set to 25 u, under restraints that keep the channel whole, its back bonds free of anions, the anions apart and the film unpolarised. Then r²SCAN relaxed it for up to about eight steps at one k-point, with the channel's inner planes held, and lined up the two sides by the potentials at their atoms. The insulator's edges are medians over 6 cells of the glass alone, which PET-MAD quenched and r²SCAN relaxed. They are from PBE0 with 1/ε∞ of exact exchange, in one snapshot of PET-MAD's zero-point and 300 K vibrations. The channel's edges are HSE06's at r²SCAN's lattice, with the valence edge raised as spin–orbit coupling raises r²SCAN's. The code is our DFT code, but for the channel's lattice and spin–orbit shift and the glass's ε∞, which are VASP's.", "check_against_measurements": {"summary": "This method failed its check, against internal photoemission from one group on 12 channels and photoemission from seven groups on silicon. Between channels, a change in the insulator's conduction edge over the channel's valence edge was 0.68 eV off (root mean square), where 0.5 was allowed and predicting no change gives 0.70. A change of insulator was 0.69 eV off for electrons, against 0.64, and 0.87 for holes, against 0.92. Without silica, both were about twice as far off as predicting no change. Against internal photoemission, the conduction edges of insulators other than silica lay 0.5 eV too low on silicon, on average, and 0.5 eV too high on germanium. Barriers for holes were 0.7 eV too high on average, and Al₂O₃'s and HfO₂'s on silicon 0.9 to 2.3 eV too high. Nine of the alloy channels weren't compared, SiGe among them. The channel's gap, which the barrier for electrons subtracts, is unchecked, as are the density, the permittivity and the bonds.", "properties": {}}, "caveats": ["The potential feels no long-range field, and it sets where the ions near the interface end up, and so the interface's dipole. Melting eight pairs again in r²SCAN moved their mean barriers by up to 0.7 eV, and the standard errors leave that out.", "A stack has a gap if r²SCAN gives it over 0.3 eV at its one k-point. The others are averaged in, and the mean is unsound if they are the majority.", "By our own rule, a cell is partly crystallised if its cations' strongest Bragg peak is over half a perfect crystal's. Glassy ones have 0.15 to 0.4 of it, and some lie between.", "The hybrid's gaps of these glasses can miss those of real films by about 2 eV either way. Silica's is 9.9 eV against a measured 8.9 (Afanas'ev and Stesmans, 2000)."], "against_photoemission": "This very pair wasn't compared. In the check's Sc₂O₃ on Si, the insulator's conduction edge over the channel's valence edge is 0.33 eV below one group's measured value, and the barrier for holes is 0.51 eV above what follows from that group's gap of the insulator. This design may miss by another amount.", "this_stack": {"electron_barrier_ev": 1.254, "hole_barrier_ev": 3.594, "r2scan_gap_at_one_k_point_ev": 1.27}, "mean_of_all_stacks": {"electron_barrier_ev": 1.392, "hole_barrier_ev": 3.458, "percent_with_a_gap": 100.0}, "partly_crystallised": false, "strongest_bragg_peak_of_the_cations": 0.338, "mean_atom_of_the_channel_faces": {"bonds_to_insulator_anions": 2.0, "bonds_to_insulator_cations": 0.0, "bonds_along_the_face": 0.0, "share_with_under_four_bonds": 0.0}, "largest_force_left_ev_angstrom": 0.094, "quench_ps": 13.8, "structure_from_learned_potential": {"lattice_angstrom": [[10.88, 0.0, 0.0], [0.0, 10.88, 0.0], [0.0, 0.0, 30.006]], "sites_fractional": [["Si", 0.0168, 0.0096, 0.4606], ["Si", 0.2272, 0.219, 0.4524], ["Si", 0.9957, 0.4964, 0.4406], ["Si", 0.1994, 0.6999, 0.4569], ["Si", 0.4882, 0.0015, 0.461], ["Si", 0.7966, 0.2936, 0.4578], ["Si", 0.5083, 0.5242, 0.4535], ["Si", 0.7303, 0.7301, 0.4467], ["Si", 0.1262, 0.3622, 0.4047], ["Si", 0.3744, 0.1183, 0.4088], ["Si", 0.118, 0.866, 0.4131], ["Si", 0.3613, 0.622, 0.4089], ["Si", 0.6266, 0.3736, 0.4136], ["Si", 0.8767, 0.1253, 0.4139], ["Si", 0.6125, 0.8789, 0.4101], ["Si", 0.8681, 0.6246, 0.4009], ["Si", 0.9948, 0.2419, 0.3622], ["Si", 0.2466, 0.9924, 0.3649], ["Si", 0.9996, 0.7528, 0.3618], ["Si", 0.2481, 0.4946, 0.3617], ["Si", 0.5007, 0.2489, 0.3654], ["Si", 0.7472, 0.002, 0.3661], ["Si", 0.4932, 0.7489, 0.3638], ["Si", 0.7411, 0.4934, 0.3614], ["Si", 0.125, 0.125, 0.3173], ["Si", 0.375, 0.375, 0.3173], ["Si", 0.125, 0.625, 0.3173], ["Si", 0.375, 0.875, 0.3173], ["Si", 0.625, 0.125, 0.3173], ["Si", 0.875, 0.375, 0.3173], ["Si", 0.625, 0.625, 0.3173], ["Si", 0.875, 0.875, 0.3173], ["Si", 0.0, 0.0, 0.2719], ["Si", 0.25, 0.25, 0.2719], ["Si", 0.0, 0.5, 0.2719], ["Si", 0.25, 0.75, 0.2719], ["Si", 0.5, 0.0, 0.2719], ["Si", 0.75, 0.25, 0.2719], ["Si", 0.5, 0.5, 0.2719], ["Si", 0.75, 0.75, 0.2719], ["Si", 0.125, 0.375, 0.2266], ["Si", 0.375, 0.125, 0.2266], ["Si", 0.125, 0.875, 0.2266], ["Si", 0.375, 0.625, 0.2266], ["Si", 0.625, 0.375, 0.2266], ["Si", 0.875, 0.125, 0.2266], ["Si", 0.625, 0.875, 0.2266], ["Si", 0.875, 0.625, 0.2266], ["Si", 0.0, 0.25, 0.1813], ["Si", 0.25, 0.0, 0.1813], ["Si", 0.0, 0.75, 0.1813], ["Si", 0.25, 0.5, 0.1813], ["Si", 0.5, 0.25, 0.1813], ["Si", 0.75, 0.0, 0.1813], ["Si", 0.5, 0.75, 0.1813], ["Si", 0.75, 0.5, 0.1813], ["Si", 0.125, 0.125, 0.136], ["Si", 0.375, 0.375, 0.136], ["Si", 0.125, 0.625, 0.136], ["Si", 0.375, 0.875, 0.136], ["Si", 0.625, 0.125, 0.136], ["Si", 0.875, 0.375, 0.136], ["Si", 0.625, 0.625, 0.136], ["Si", 0.875, 0.875, 0.136], ["Si", 0.9997, 0.0035, 0.088], ["Si", 0.2518, 0.2478, 0.0912], ["Si", 0.0012, 0.5039, 0.0902], ["Si", 0.2454, 0.7535, 0.0874], ["Si", 0.5066, 0.9979, 0.0911], ["Si", 0.7447, 0.2526, 0.0877], ["Si", 0.5022, 0.5013, 0.0888], ["Si", 0.754, 0.7445, 0.09], ["Si", 0.1249, 0.3731, 0.0475], ["Si", 0.3904, 0.1339, 0.047], ["Si", 0.1302, 0.8902, 0.0381], ["Si", 0.3725, 0.6226, 0.0439], ["Si", 0.6291, 0.3864, 0.0385], ["Si", 0.8658, 0.1229, 0.0421], ["Si", 0.6271, 0.8663, 0.0459], ["Si", 0.8854, 0.6323, 0.0413], ["Si", 0.9886, 0.2624, 0.0017], ["Si", 0.3051, 0.9891, 0.9988], ["Si", 0.9746, 0.7925, 0.9941], ["Si", 0.2578, 0.4827, 0.0001], ["Si", 0.4742, 0.2846, 0.9959], ["Si", 0.7499, 0.98, 0.9964], ["Si", 0.4881, 0.758, 0.9992], ["Si", 0.7937, 0.4814, 0.9943], ["O", 0.6939, 0.7842, 0.5799], ["Hf", 0.1269, 0.0958, 0.8235], ["Sc", 0.7321, 0.8162, 0.7343], ["O", 0.4561, 0.7272, 0.5573], ["O", 0.7775, 0.5322, 0.944], ["O", 0.1631, 0.4698, 0.5509], ["O", 0.8981, 0.408, 0.47], ["O", 0.6688, 0.5087, 0.6714], ["O", 0.0891, 0.5961, 0.4643], ["O", 0.2743, 0.3163, 0.879], ["O", 0.2838, 0.826, 0.8152], ["O", 0.2757, 0.46, 0.791], ["O", 0.0075, 0.4745, 0.8823], ["O", 0.9262, 0.898, 0.6146], ["O", 0.1829, 0.0556, 0.8809], ["O", 0.5058, 0.4543, 0.7441], ["O", 0.5123, 0.2388, 0.9457], ["O", 0.9746, 0.9573, 0.5094], ["Hf", 0.8061, 0.4793, 0.8808], ["O", 0.6887, 0.5182, 0.5635], ["Sc", 0.3272, 0.5771, 0.5491], ["O", 0.3109, 0.5451, 0.6834], ["O", 0.2437, 0.7228, 0.5079], ["O", 0.9594, 0.0135, 0.83], ["Sc", 0.1731, 0.4991, 0.7307], ["O", 0.6213, 0.6285, 0.4624], ["Hf", 0.2114, 0.2915, 0.5594], ["Sc", 0.5861, 0.7281, 0.8898], ["Hf", 0.0956, 0.6204, 0.9074], ["O", 0.3951, 0.4593, 0.5953], ["O", 0.1254, 0.1133, 0.4657], ["O", 0.8136, 0.5659, 0.8182], ["Sc", 0.9072, 0.314, 0.7681], ["Sc", 0.5189, 0.1751, 0.6322], ["Hf", 0.1434, 0.4042, 0.8386], ["O", 0.489, 0.6791, 0.6475], ["Sc", 0.9227, 0.0271, 0.7596], ["Sc", 0.2355, 0.8501, 0.7494], ["O", 0.9528, 0.6548, 0.6285], ["O", 0.1491, 0.6692, 0.7642], ["O", 0.2279, 0.581, 0.8632], ["Sc", 0.9617, 0.6452, 0.7839], ["O", 0.0221, 0.7504, 0.9449], ["O", 0.6471, 0.2831, 0.5882], ["O", 0.4906, 0.6808, 0.8241], ["Sc", 0.0022, 0.2666, 0.6647], ["O", 0.1385, 0.1172, 0.6621], ["O", 0.7664, 0.2572, 0.5096], ["Sc", 0.2102, 0.1821, 0.924], ["O", 0.4021, 0.091, 0.6757], ["O", 0.6648, 0.1437, 0.6785], ["O", 0.3834, 0.7135, 0.7415], ["O", 0.8899, 0.3671, 0.9853], ["Sc", 0.8418, 0.8543, 0.5513], ["O", 0.5885, 0.0809, 0.4881], ["Hf", 0.5048, 0.6076, 0.7083], ["O", 0.1811, 0.9887, 0.5714], ["O", 0.539, 0.7074, 0.9526], ["Sc", 0.5722, 0.4579, 0.6132], ["O", 0.031, 0.4628, 0.7808], ["Sc", 0.4673, 0.3193, 0.8857], ["Sc", 0.6571, 0.3289, 0.71], ["Hf", 0.3956, 0.3136, 0.7721], ["O", 0.7553, 0.3189, 0.8629], ["O", 0.6182, 0.9249, 0.7692], ["O", 0.0214, 0.1993, 0.7327], ["Sc", 0.2726, 0.0444, 0.6272], ["O", 0.5057, 0.8995, 0.8739], ["O", 0.1171, 0.994, 0.7616], ["Sc", 0.3006, 0.7215, 0.6506], ["O", 0.8684, 0.8261, 0.7854], ["O", 0.5076, 0.3397, 0.6628], ["O", 0.665, 0.0189, 0.9546], ["O", 0.3766, 0.9701, 0.7523], ["Sc", 0.469, 0.8807, 0.8085], ["O", 0.2806, 0.276, 0.4979], ["Sc", 0.6624, 0.1272, 0.5441], ["O", 0.6414, 0.8888, 0.6761], ["Sc", 0.8584, 0.5266, 0.6725], ["O", 0.0131, 0.7142, 0.8504], ["O", 0.3454, 0.2024, 0.5989], ["O", 0.356, 0.3762, 0.9807], ["Sc", 0.798, 0.3728, 0.5631], ["O", 0.0659, 0.2086, 0.9602], ["O", 0.8056, 0.1556, 0.7785], ["Hf", 0.9812, 0.7996, 0.6685], ["O", 0.0496, 0.2209, 0.5543], ["Hf", 0.8954, 0.8506, 0.8504], ["O", 0.2088, 0.6592, 0.6007], ["O", 0.8054, 0.0301, 0.5647], ["Hf", 0.7698, 0.0212, 0.6413], ["O", 0.3288, 0.0639, 0.9515], ["O", 0.1569, 0.3507, 0.6258], ["O", 0.7482, 0.7989, 0.8793], ["Sc", 0.2056, 0.1364, 0.7238], ["O", 0.9002, 0.148, 0.6318], ["O", 0.631, 0.544, 0.8713], ["Sc", 0.5321, 0.0329, 0.7218], ["O", 0.7183, 0.3791, 0.7739], ["O", 0.1873, 0.5431, 0.9575], ["Hf", 0.0803, 0.5203, 0.611], ["Hf", 0.3121, 0.6493, 0.8084], ["O", 0.052, 0.4876, 0.6815], ["O", 0.9144, 0.4213, 0.611], ["Sc", 0.6175, 0.667, 0.5341], ["Sc", 0.6624, 0.2274, 0.8148], ["O", 0.5304, 0.1609, 0.863], ["O", 0.8711, 0.9382, 0.7002], ["O", 0.5973, 0.0271, 0.6013], ["O", 0.8496, 0.3532, 0.7014], ["O", 0.7731, 0.7618, 0.4977], ["Sc", 0.3088, 0.8629, 0.5465], ["O", 0.5396, 0.2032, 0.7557], ["O", 0.0405, 0.2571, 0.8283], ["O", 0.2668, 0.1892, 0.7904], ["O", 0.5086, 0.3778, 0.8238], ["O", 0.4593, 0.5172, 0.5042], ["Sc", 0.5475, 0.8354, 0.6166], ["Sc", 0.0063, 0.0593, 0.5752], ["Sc", 0.5185, 0.0442, 0.9165], ["O", 0.8642, 0.8891, 0.9811], ["O", 0.2727, 0.3187, 0.7168], ["O", 0.8895, 0.6843, 0.7138], ["O", 0.3621, 0.879, 0.6167], ["O", 0.3965, 0.9361, 0.496], ["Sc", 0.3267, 0.3747, 0.6535], ["Hf", 0.6286, 0.5294, 0.8022], ["O", 0.3911, 0.87, 0.9879], ["O", 0.1603, 0.8176, 0.6829], ["O", 0.6428, 0.6581, 0.7501]]}, "structure_after_r2scan": {"lattice_angstrom": [[10.88, 0.0, 0.0], [0.0, 10.88, 0.0], [0.0, 0.0, 30.006]], "sites_fractional": [["Si", 0.0194, 0.013, 0.4602], ["Si", 0.2297, 0.2196, 0.4522], ["Si", 0.9963, 0.4977, 0.4418], ["Si", 0.1995, 0.7003, 0.4571], ["Si", 0.4924, 0.9992, 0.4601], ["Si", 0.7977, 0.2968, 0.458], ["Si", 0.5097, 0.5256, 0.4534], ["Si", 0.7321, 0.7305, 0.4462], ["Si", 0.1269, 0.3635, 0.4058], ["Si", 0.377, 0.119, 0.4093], ["Si", 0.1187, 0.8668, 0.4136], ["Si", 0.3613, 0.6222, 0.4094], ["Si", 0.6276, 0.3751, 0.4141], ["Si", 0.8779, 0.1282, 0.4145], ["Si", 0.6155, 0.8785, 0.4098], ["Si", 0.8702, 0.6249, 0.4012], ["Si", 0.9966, 0.2438, 0.3623], ["Si", 0.2481, 0.9933, 0.3649], ["Si", 0.0008, 0.7535, 0.3617], ["Si", 0.2481, 0.4948, 0.3619], ["Si", 0.5018, 0.2494, 0.3651], ["Si", 0.7487, 0.0035, 0.3658], ["Si", 0.4939, 0.749, 0.3638], ["Si", 0.7422, 0.4945, 0.3615], ["Si", 0.125, 0.125, 0.3173], ["Si", 0.375, 0.375, 0.3173], ["Si", 0.125, 0.625, 0.3173], ["Si", 0.375, 0.875, 0.3173], ["Si", 0.625, 0.125, 0.3173], ["Si", 0.875, 0.375, 0.3173], ["Si", 0.625, 0.625, 0.3173], ["Si", 0.875, 0.875, 0.3173], ["Si", 0.0, 0.0, 0.2719], ["Si", 0.25, 0.25, 0.2719], ["Si", 0.0, 0.5, 0.2719], ["Si", 0.25, 0.75, 0.2719], ["Si", 0.5, 0.0, 0.2719], ["Si", 0.75, 0.25, 0.2719], ["Si", 0.5, 0.5, 0.2719], ["Si", 0.75, 0.75, 0.2719], ["Si", 0.125, 0.375, 0.2266], ["Si", 0.375, 0.125, 0.2266], ["Si", 0.125, 0.875, 0.2266], ["Si", 0.375, 0.625, 0.2266], ["Si", 0.625, 0.375, 0.2266], ["Si", 0.875, 0.125, 0.2266], ["Si", 0.625, 0.875, 0.2266], ["Si", 0.875, 0.625, 0.2266], ["Si", 0.0, 0.25, 0.1813], ["Si", 0.25, 0.0, 0.1813], ["Si", 0.0, 0.75, 0.1813], ["Si", 0.25, 0.5, 0.1813], ["Si", 0.5, 0.25, 0.1813], ["Si", 0.75, 0.0, 0.1813], ["Si", 0.5, 0.75, 0.1813], ["Si", 0.75, 0.5, 0.1813], ["Si", 0.125, 0.125, 0.136], ["Si", 0.375, 0.375, 0.136], ["Si", 0.125, 0.625, 0.136], ["Si", 0.375, 0.875, 0.136], ["Si", 0.625, 0.125, 0.136], ["Si", 0.875, 0.375, 0.136], ["Si", 0.625, 0.625, 0.136], ["Si", 0.875, 0.875, 0.136], ["Si", 0.0002, 0.0024, 0.0883], ["Si", 0.2516, 0.2481, 0.0918], ["Si", 0.0008, 0.5039, 0.0907], ["Si", 0.2463, 0.7528, 0.088], ["Si", 0.506, 0.9981, 0.0917], ["Si", 0.746, 0.2515, 0.0882], ["Si", 0.5026, 0.5005, 0.0892], ["Si", 0.754, 0.7445, 0.0906], ["Si", 0.1244, 0.3729, 0.0484], ["Si", 0.3883, 0.1323, 0.0478], ["Si", 0.1303, 0.8879, 0.0386], ["Si", 0.3735, 0.6224, 0.0445], ["Si", 0.6296, 0.3846, 0.0392], ["Si", 0.867, 0.1219, 0.0426], ["Si", 0.6264, 0.8667, 0.0471], ["Si", 0.8846, 0.6313, 0.0419], ["Si", 0.9899, 0.2616, 0.0031], ["Si", 0.3047, 0.9867, 0.0001], ["Si", 0.9744, 0.7903, 0.9956], ["Si", 0.2582, 0.4818, 0.002], ["Si", 0.4733, 0.282, 0.9979], ["Si", 0.7506, 0.9784, 0.9985], ["Si", 0.4899, 0.7581, 0.0006], ["Si", 0.7938, 0.4796, 0.996], ["O", 0.6951, 0.79, 0.5793], ["Hf", 0.1344, 0.0982, 0.8237], ["Sc", 0.7388, 0.8176, 0.7351], ["O", 0.4567, 0.7283, 0.5584], ["O", 0.7769, 0.5301, 0.9454], ["O", 0.1698, 0.4656, 0.5515], ["O", 0.8972, 0.4118, 0.4722], ["O", 0.6779, 0.5068, 0.6734], ["O", 0.0884, 0.5977, 0.4665], ["O", 0.28, 0.3188, 0.8807], ["O", 0.2916, 0.8283, 0.8156], ["O", 0.2831, 0.4603, 0.7929], ["O", 0.0131, 0.4764, 0.8843], ["O", 0.9296, 0.8951, 0.6142], ["O", 0.1877, 0.0591, 0.8813], ["O", 0.5133, 0.4564, 0.7461], ["O", 0.5104, 0.2367, 0.9472], ["O", 0.9767, 0.9612, 0.5097], ["Hf", 0.8116, 0.4793, 0.8825], ["O", 0.6891, 0.5243, 0.5646], ["Sc", 0.3297, 0.5761, 0.5485], ["O", 0.3184, 0.545, 0.6855], ["O", 0.2444, 0.7234, 0.5087], ["O", 0.9682, 0.0141, 0.8295], ["Sc", 0.1795, 0.4964, 0.7318], ["O", 0.6221, 0.6305, 0.4628], ["Hf", 0.2186, 0.288, 0.5591], ["Sc", 0.5923, 0.7302, 0.8912], ["Hf", 0.1014, 0.6228, 0.9089], ["O", 0.3998, 0.4632, 0.5971], ["O", 0.1288, 0.1148, 0.4678], ["O", 0.8215, 0.5637, 0.8188], ["Sc", 0.9144, 0.3136, 0.7696], ["Sc", 0.5266, 0.1802, 0.6322], ["Hf", 0.1497, 0.4073, 0.8407], ["O", 0.4984, 0.6771, 0.6482], ["Sc", 0.9336, 0.0306, 0.7589], ["Sc", 0.24, 0.8465, 0.7495], ["O", 0.9614, 0.652, 0.6298], ["O", 0.1574, 0.6681, 0.7657], ["O", 0.2343, 0.5847, 0.8646], ["Sc", 0.9677, 0.6452, 0.7849], ["O", 0.0222, 0.7493, 0.946], ["O", 0.652, 0.2872, 0.5895], ["O", 0.4965, 0.6839, 0.8253], ["Sc", 0.0165, 0.2577, 0.6688], ["O", 0.1518, 0.1124, 0.6661], ["O", 0.7654, 0.2592, 0.51], ["Sc", 0.2127, 0.1839, 0.9257], ["O", 0.4077, 0.097, 0.6769], ["O", 0.6713, 0.1454, 0.679], ["O", 0.3916, 0.7152, 0.7429], ["O", 0.8907, 0.3661, 0.9866], ["Sc", 0.8438, 0.8578, 0.5502], ["O", 0.5929, 0.0754, 0.4891], ["Hf", 0.5108, 0.6084, 0.7099], ["O", 0.1864, 0.9906, 0.5724], ["O", 0.5427, 0.7086, 0.9538], ["Sc", 0.5766, 0.4651, 0.615], ["O", 0.0384, 0.463, 0.782], ["Sc", 0.4726, 0.3182, 0.887], ["Sc", 0.6658, 0.3285, 0.7108], ["Hf", 0.4041, 0.3159, 0.7736], ["O", 0.7617, 0.3197, 0.864], ["O", 0.621, 0.9252, 0.7695], ["O", 0.0275, 0.1956, 0.7357], ["Sc", 0.2806, 0.0457, 0.6273], ["O", 0.5104, 0.9002, 0.8751], ["O", 0.1274, 0.9925, 0.7623], ["Sc", 0.3059, 0.7181, 0.6503], ["O", 0.8741, 0.8253, 0.7859], ["O", 0.5133, 0.3432, 0.6643], ["O", 0.6658, 0.0173, 0.9562], ["O", 0.3769, 0.9741, 0.7494], ["Sc", 0.4745, 0.8822, 0.8101], ["O", 0.2869, 0.275, 0.4979], ["Sc", 0.6643, 0.1292, 0.544], ["O", 0.647, 0.8912, 0.6767], ["Sc", 0.8668, 0.523, 0.6728], ["O", 0.0178, 0.7145, 0.8506], ["O", 0.3541, 0.203, 0.5991], ["O", 0.3558, 0.3741, 0.9833], ["Sc", 0.7975, 0.3792, 0.562], ["O", 0.0668, 0.2084, 0.9611], ["O", 0.8125, 0.1547, 0.7801], ["Hf", 0.9861, 0.7982, 0.6684], ["O", 0.0558, 0.221, 0.5554], ["Hf", 0.902, 0.8524, 0.8505], ["O", 0.2125, 0.654, 0.6017], ["O", 0.8085, 0.0339, 0.5664], ["Hf", 0.7773, 0.0219, 0.6411], ["O", 0.3281, 0.062, 0.9527], ["O", 0.1638, 0.3458, 0.6265], ["O", 0.7542, 0.8013, 0.879], ["Sc", 0.2372, 0.1243, 0.7253], ["O", 0.9119, 0.1441, 0.6343], ["O", 0.6386, 0.547, 0.8715], ["Sc", 0.541, 0.0345, 0.7215], ["O", 0.725, 0.3777, 0.7749], ["O", 0.1906, 0.5426, 0.9586], ["Hf", 0.0842, 0.5136, 0.611], ["Hf", 0.3185, 0.6506, 0.8099], ["O", 0.06, 0.4803, 0.682], ["O", 0.916, 0.4248, 0.6099], ["Sc", 0.6182, 0.671, 0.5335], ["Sc", 0.6691, 0.2269, 0.8163], ["O", 0.5366, 0.1607, 0.8646], ["O", 0.8767, 0.9371, 0.7005], ["O", 0.6003, 0.03, 0.6023], ["O", 0.8586, 0.3503, 0.7028], ["O", 0.7744, 0.7633, 0.4976], ["Sc", 0.3135, 0.8629, 0.5459], ["O", 0.5464, 0.2036, 0.7566], ["O", 0.0494, 0.2596, 0.8296], ["O", 0.2807, 0.1869, 0.7921], ["O", 0.5172, 0.3773, 0.8253], ["O", 0.4628, 0.518, 0.5048], ["Sc", 0.552, 0.838, 0.6174], ["Sc", 0.0108, 0.0583, 0.5734], ["Sc", 0.5196, 0.0439, 0.9189], ["O", 0.8634, 0.8862, 0.9829], ["O", 0.2816, 0.3177, 0.7185], ["O", 0.8976, 0.6824, 0.7145], ["O", 0.3666, 0.8785, 0.6184], ["O", 0.3998, 0.9348, 0.4957], ["Sc", 0.3322, 0.3746, 0.6545], ["Hf", 0.6373, 0.5299, 0.803], ["O", 0.3915, 0.8686, 0.9883], ["O", 0.1646, 0.8112, 0.6837], ["O", 0.6496, 0.6596, 0.7512]]}, "definitions": "The barrier for holes is the channel's valence edge less the insulator's, and that for electrons is the insulator's conduction edge less the channel's. By our own rule, the glass's valence edge passes over one filled level for every 20 anions, which in oxides usually puts it 0.2 to 0.7 eV under the highest, and with nitrogen can put it further. Its conduction edge passes over up to as many empty levels that are spread over fewer than ten atoms.", "run_times": ["r²SCAN and HSE06 on the channel's crystal in our DFT code (8 atoms): 26 s on 16 vCPUs (Intel Xeon).", "melt, quench and vibrations of the glass with PET-MAD, 6 runs (106 atoms): 2,144 to 2,496 s each on 4 vCPUs (AMD EPYC).", "r²SCAN relaxation of the glass in our DFT code, 6 runs (106 atoms): 123 to 432 s each on 16 vCPUs (AMD EPYC).", "levels of the glass in our DFT code, once with HSE06 and twice with dielectric-dependent PBE0, 6 runs (106 atoms): 331 to 593 s each on 16 vCPUs (AMD EPYC).", "melt and quench of the insulator on the channel with PET-MAD, 10 runs (218 atoms): 603 to 1,616 s each on 16 vCPUs (AMD EPYC, Intel Xeon).", "r²SCAN relaxation of the stack in our DFT code, 10 runs (218 atoms): 156 to 332 s each on 16 vCPUs (AMD EPYC, Intel Xeon)."]}